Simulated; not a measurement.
{"formula": "Ag2Zn", "space_group": "C2/c", "property": "optical response and colour of a metal", "method": {"name": "r²SCAN", "program": "dft", "known_error": "In our tests on 21 metals, its reflectance near 633 nm missed the measured one by 4 percentage points in the median, but by 19 to 28 in copper, TiN and AuAl₂, and in an earlier test by 38 in VN."}, "notes": ["The spectrum is that of independent particles, without local fields or spin–orbit coupling. The free electrons' damping isn't calculated, but taken as 0.1 eV. The transitions between bands are smeared by 0.1 eV, and their lifetimes, which would smooth peaks and dips, are left out.", "A reflectance is a flat surface's at normal incidence, and the colour is that of its mirror reflection in daylight. They and ε are means over polarisations. The film is free-standing and has that mean ε, and the sunlight is AM1.5G. The sphere is far smaller than the wavelength, and a value for a range is a mean over photon energy.", "r²SCAN puts the filled d bands of Ag too high, so any transitions from them begin too low, in a true metal by some tenths of an eV.", "The lowest plasmon is taken as the first energy at which ε₁ rises through zero with an ε₂ under 2, or under 5 if that zero is sharp."], "structure": {"cell": {"a": 8.35, "b": 4.963, "c": 5.583, "beta": 122.91}, "sites": [["Ag", "8f", 0.1697, 0.0929, 0.2501], ["Zn", "4e", 0, 0.5902, 0.25]], "relaxed_in": "r²SCAN", "starting_structure": "a guess, made by putting other elements into another crystal's structure, and relaxing or resizing it with learned potentials"}, "values": {"unscreened_plasma_energy_of_free_electrons_eV": 8.22, "least_unscreened_plasma_energy_over_polarisations_eV": 7.87, "polarisation_of_plasmon_and_onset": "none, as they are those of the mean ε", "lowest_plasmon_eV": null, "interband_onset_eV": null, "reflectance_percent": {"450 nm": 79, "550 nm": 85, "633 nm": 89, "650 nm": 90}, "permittivity_at_633_nm": {"ε1": -23, "ε2": 6.8}, "interband_ε2": {"0.5 eV": 42, "0.75 eV": 47, "1 eV": 41, "1.25 eV": 27, "1.5 eV": 18, "2 eV": 5.6, "3 eV": 3.5, "5 eV": 3.7}, "plasmonic_quality_−ε1/ε2_at_633_nm": 3.4, "colour_CIELAB": {"L*": 94, "a*": 0, "b*": 5, "C*": 5}, "sunlight_absorbed_by_an_opaque_piece_percent": 14, "daylight_through_a_10_nm_film_percent": 36, "width_of_hyperbolic_range_eV": 0.0, "absorption_of_a_small_sphere_in_water_um2_per_um3": {"400 to 700 nm": 18, "700 to 1350 nm": 1.3}, "mean_interband_ε2_from_800_to_2500_nm": 35}, "ground_state": {"method": "r²SCAN", "program": "dft", "energy_above_hull_meV_per_atom": 21, "magnetic_order": "none"}, "notes_on_the_results": {"notes": ["The free electrons' plasma energy is 8.22 eV (8.7 at 58° from c, 8.1 at 25° from a and 7.9 along b). The mean ε₁ first rises through zero at 7.50 eV, but with an ε₂ of 2.0 that is too damped to count as a plasmon. With such a loss a zero counts only if its width is under a fifth of its energy, and this one's width is 5.61 eV. The mean ε has no plasmon up to 23 eV.", "The mean ε₂ of the transitions between bands is already over 1 at 0.3 eV, the lowest energy that is looked at, so no onset is given.", "At 633 nm, depending on the polarisation, the reflectance runs from 86 to 91%, a contrast of 5 points.", "Between 0.5 and 5 eV, a small sphere of it in water absorbs with its most prominent peak at 3.76 eV, where its cross-section for each volume is 119 μm² per μm³ and ε is −3.3 + 2.4i for the polarisation that absorbs most. The sphere's plasmon needs ε₁ near −3.5 and a small ε₂.", "From 7.44 eV to 7.57 eV, ε₁ is negative for one polarisation and positive for another. But to count as hyperbolic it has to be larger in size than ε₂ in both, and no such range is 0.05 eV wide. Within that stretch it comes nearest at 7.50 eV, where ε is −0.05 + 2.0i at 18° from c and 0.05 + 2.0i at 15° from a.", "The remaining notes are on the crystal's structure and ground state.", "The crystal lies 21 meV per atom above another structure of this formula, one from Alexandria in space group P-62m."]}, "run_times": {"this_property": ["r²SCAN single point with independent-particle optics (6 atoms, 648 k-points, 82 bands, k·p interpolation between the k-points): 2.0 min on 4 vCPUs (Intel Xeon)."]}}